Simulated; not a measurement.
{"reaction": "Ta(OMe)5 → Ta(OMe)4 + OMe", "what": "Loss of OMe from pentamethoxotantalum as a radical, in the gas", "ligands": {"OMe": "methoxo"}, "about": "Each species is calculated as one uncharged molecule in vacuum, in its lowest form found, whatever its form in a real solid, liquid or vapour. Molecules are chosen to fill series, and some have never been made.", "series": ["Loss of OMe from M(OMe)5 as a radical, in the gas", "Loss of X from TaX5 as a radical, in the gas", "Loss of OMe from Ta(OMe)Z4 as a radical, in the gas"], "method": {"program": "The DFT code, in Gaussian basis sets, with all electrons and scalar relativity (X2C).", "structures": "Shapes, conformers and spins were searched with the learned potential OrbMol-v2. The lowest few of each spin were then relaxed in PBE0-D3(BJ), which also gave the harmonic vibrations. That used x2c-TZVPPall on C and H, and the energies' basis on other atoms.", "energies": "Single points on those structures, each with a search for lower electronic states, in x2c-TZVPPall (quadruple zeta from K on) with added diffuse functions, and with no counterpoise correction. Open shells are unrestricted, and so is a singlet where that lowers it. Each species has the spin that is lowest in ωB97M-V, which is the main method. ωB97M(2) is a double hybrid. Its second-order term can fail badly for a partly filled d shell, above all in the first row.", "CCSD(T)": "On restricted Hartree–Fock orbitals, in x2c-TZVPPall, plus MP2's change on going to x2c-QZVPPall with added diffuse functions. Hf to Hg instead have cc-pwCVTZ-PP and cc-pwCVQZ-PP, with core potentials. The valence is correlated, with any shells just under it, and the rest is frozen. It isn't extrapolated to a complete basis.", "thermal_terms": "An ideal gas at 1 bar, of rigid rotors with PBE0-D3(BJ)'s unscaled harmonic vibrations. The entropy of modes under about 100 cm⁻¹ is damped by Grimme's formula. Only one conformer counts, so entropies and free energies of floppy molecules are rough. All the methods share these terms, and the spin–orbit shift.", "charges_and_bond_orders": "Intrinsic charges and spin populations come from the DFT code's own form of intrinsic atomic orbitals, and bond orders are Wiberg–Mayer indices in similar orbitals.", "spin_orbit_coupling": "Its shift is that of self-consistent two-component PBE0, in a triple-zeta basis with spin–orbit core potentials on heavy atoms. A light degenerate radical has its first-order lowering instead, and a free F, Cl or Br atom has its hydride's shift plus that lowering (an atom's from the DFT code's built-in PBE atom)."}, "check_against_measurements": "This reaction counts as unchecked, as the check had too few cases like it. On 30 measured transition metals' bond enthalpies (nearly all to F, Cl or methyl, and none of them to Zr or Hf), ωB97M-V is off by a mean of 18 kJ/mol (4.8%), and passes the marks that were set beforehand.", "check_of_the_search": "Of 139 random reactions that were searched again, with 2.5 times the effort and other random starts, 0 of 263 species and 2 of 32 saddles came out over 4 kJ/mol lower. The largest fall in a barrier was 41 kJ/mol (13%). The reaction enthalpies moved by a mean of 0.1 kJ/mol (0.04%). That leaves out 1 whose repeat hadn't ended.", "products_less_reactants": {"enthalpy_at_298_K_kJ_per_mol": {"ωB97M-V": 421.5, "PBE0-D3(BJ)": 406.6, "r²SCAN-D4": 409.7, "ωB97M(2)": 433.9, "CCSD(T)": 440.3}, "agreement": "The 5 values agree on its sign. They span 34 kJ/mol, or 8% of ωB97M-V's.", "its_parts_kJ_per_mol": {"ωB97M-V electronic energy": 436.7, "spin–orbit shift": -1.5, "PBE0-D3(BJ) zero-point energy": -17.5, "heating to 298 K": 3.7}, "PBE0-D3(BJ)_entropy_at_298_K_J_per_mol_K": 189, "ωB97M-V_Gibbs_energy_at_1_bar_kJ_per_mol": {"298 K": 365, "500 K": 327, "700 K": 291}, "D3(BJ)_dispersion's_part_of_PBE0's_value_kJ_per_mol": 13.2}, "the_broken_bond_in_PBE0-D3(BJ)": {"ligand": "OMe", "distances_Å": {"Ta–O": 1.918}, "bond_order": 0.88, "relaxed_force_constant_N_per_m": 325, "ligand's_intrinsic_charge_e": -0.38, "ligand's_Bader_charge_e": -0.61, "electronic_energy_to_part_the_unrelaxed_fragments_kJ_per_mol": 521, "their_relaxation_afterwards_kJ_per_mol": {"the rest": -95, "the ligand": -5}}, "ceilings_on_the_rate": {"method": "A rough ceiling, as no path was searched: the equilibrium constant, times the rate at which the two products would rejoin if every collision of hard spheres 5 Å across did so, and at most kT/h. A barrier to rejoining, a change of spin or the need to line up makes the real rate lower, perhaps by powers of ten. It's the forward rate alone, in the high-pressure limit, so a small molecule at a reactor's pressure can be far slower, and a surface far faster. The rates aren't checked against measurements, and an error of 10 kJ/mol changes one 8-fold at 300 °C. The methods share their entropies, whose error can be tenfold too, and isn't in the spread.", "200 °C": {"log10_of_the_rate_per_s": {"ωB97M-V": -26.8, "PBE0-D3(BJ)": -25.2, "r²SCAN-D4": -25.5, "ωB97M(2)": -28.2, "CCSD(T)": -28.9}, "spread_across_methods_in_powers_of_ten": 3.7, "in_ωB97M-V": {"set_by": "the products' parting", "ΔH_kJ_per_mol": 420, "log10_of_the_prefactor_of_exp(−ΔH/RT)_per_s": 19.6}}, "300 °C": {"log10_of_the_rate_per_s": {"ωB97M-V": -18.8, "PBE0-D3(BJ)": -17.4, "r²SCAN-D4": -17.7, "ωB97M(2)": -19.9, "CCSD(T)": -20.5}, "spread_across_methods_in_powers_of_ten": 3.1, "in_ωB97M-V": {"set_by": "the products' parting", "ΔH_kJ_per_mol": 419, "log10_of_the_prefactor_of_exp(−ΔH/RT)_per_s": 19.4}}, "400 °C": {"log10_of_the_rate_per_s": {"ωB97M-V": -13.2, "PBE0-D3(BJ)": -12.0, "r²SCAN-D4": -12.3, "ωB97M(2)": -14.1, "CCSD(T)": -14.6}, "spread_across_methods_in_powers_of_ten": 2.6, "in_ωB97M-V": {"set_by": "the products' parting", "ΔH_kJ_per_mol": 418, "log10_of_the_prefactor_of_exp(−ΔH/RT)_per_s": 19.3}}}, "species": [{"species": "Ta(OMe)5", "name": "pentamethoxotantalum", "formula": "C5H15O5Ta", "spin": "singlet", "starts_relaxed": {"by the learned potential": 40, "by DFT, until clearly higher": 1}, "in_PBE0-D3(BJ)": {"bonds_to_the_centre": [{"ligand": "OMe", "count": 3, "distances_Å": {"Ta–O": 1.904}, "bond_order": 0.92, "relaxed_force_constant_N_per_m": 350, "ligand's_intrinsic_charge_e": -0.35}, {"ligand": "OMe", "count": 1, "distances_Å": {"Ta–O": 1.887}, "bond_order": 0.95, "relaxed_force_constant_N_per_m": 383, "ligand's_intrinsic_charge_e": -0.35}, {"ligand": "OMe", "count": 1, "distances_Å": {"Ta–O": 1.918}, "bond_order": 0.88, "relaxed_force_constant_N_per_m": 325, "ligand's_intrinsic_charge_e": -0.38}], "angles_degrees": {"O–Ta–O": [86, 87, 89, 90, 92, 95, 118, 119, 123, 172]}, "centre's_charge_e": {"intrinsic": 1.85, "Bader": 3.02}, "dipole_moment_D": 0.89, "highest_filled_level_eV": -7.66, "orbital_gap_eV": 7.36, "zero_point_energy_kJ_per_mol": 549.5, "entropy_at_298_K_J_per_mol_K": 581, "strongest_harmonic_infrared_bands_[cm⁻¹,km/mol]": [[1147, 680], [1176, 449], [1187, 394], [1192, 278], [3017, 293]], "atoms_Å": "Ta 0.000 0.000 0.000; C 2.326 -1.004 1.881; O 1.570 -0.782 0.740; H 2.139 -2.003 2.288; H 2.079 -0.262 2.649; H 3.392 -0.925 1.646; C -0.458 -3.018 0.269; O -0.843 -1.714 -0.057; H -0.997 -3.358 1.159; H 0.617 -3.080 0.463; H -0.705 -3.690 -0.558; C 0.471 1.318 -2.729; O 0.843 0.638 -1.564; H 0.648 0.682 -3.600; H -0.587 1.595 -2.697; H 1.074 2.224 -2.833; C -3.064 0.411 -0.578; O -1.705 0.696 -0.536; H -3.591 0.889 0.255; H -3.226 -0.671 -0.516; H -3.500 0.779 -1.511; C -0.883 2.140 2.018; O -0.048 1.123 1.544; H -0.302 3.054 2.171; H -1.690 2.352 1.310; H -1.320 1.846 2.976"}}, {"species": "Ta(OMe)4", "name": "tetramethoxotantalum", "formula": "C4H12O4Ta", "spin": "doublet", "⟨S²⟩_in_ωB97M-V": 0.752, "starts_relaxed": {"by the learned potential": 32, "by DFT, until clearly higher": 3}, "in_PBE0-D3(BJ)": {"bonds_to_the_centre": [{"ligand": "OMe", "count": 3, "distances_Å": {"Ta–O": 1.9}, "bond_order": 0.94, "relaxed_force_constant_N_per_m": 325, "ligand's_intrinsic_charge_e": -0.38}, {"ligand": "OMe", "count": 1, "distances_Å": {"Ta–O": 1.887}, "bond_order": 0.98, "relaxed_force_constant_N_per_m": 358, "ligand's_intrinsic_charge_e": -0.34}], "angles_degrees": {"O–Ta–O": [93, 94, 95, 98, 145, 146]}, "centre's_charge_e": {"intrinsic": 1.45, "Bader": 2.48}, "centre's_intrinsic_spin_population": 0.97, "dipole_moment_D": 1.31, "highest_filled_level_eV": -4.7, "orbital_gap_eV": 3.38, "zero_point_energy_kJ_per_mol": 436.5, "entropy_at_298_K_J_per_mol_K": 537, "strongest_harmonic_infrared_bands_[cm⁻¹,km/mol]": [[533, 348], [1168, 540], [1178, 287], [1197, 770], [3008, 399]], "atoms_Å": "Ta 0.000 0.000 0.000; C 1.698 -0.566 -2.549; O 1.121 -0.807 -1.305; H 0.974 -0.730 -3.354; H 2.538 -1.250 -2.702; H 2.070 0.462 -2.624; C -0.117 -2.754 1.519; O -0.512 -1.624 0.812; H 0.394 -2.479 2.448; H 0.562 -3.368 0.918; H -0.995 -3.353 1.774; C -2.335 2.061 -0.134; O -1.603 0.959 0.299; H -3.172 2.233 0.547; H -1.709 2.960 -0.154; H -2.738 1.895 -1.138; C 2.404 1.956 0.371; O 1.100 1.546 0.110; H 3.134 1.296 -0.112; H 2.552 2.972 -0.008; H 2.604 1.960 1.447"}}, {"species": "OMe", "name": "methoxyl radical", "formula": "CH3O", "smiles": "C[O]", "spin": "doublet", "⟨S²⟩_in_ωB97M-V": 0.754}], "run_times": ["search over shapes, conformers and spins, with the learned potential OrbMol-v2, 3 runs (5 to 26 atoms): 16 to 516 s each on 4 vCPUs (AMD EPYC, Intel Xeon).", "PBE0-D3(BJ) relaxations and vibrations, in the DFT code (26 atoms): 207 s on 16 vCPUs (AMD EPYC).", "single points in four functionals, with PBE0's charges and bond orders, in the DFT code (26 atoms): 91 s on 16 vCPUs (AMD EPYC).", "PBE0-D3(BJ) relaxations and vibrations, in the DFT code (21 atoms): 2,121 s on 8 vCPUs (AMD EPYC).", "single points in four functionals, with PBE0's charges and bond orders, in the DFT code (21 atoms): 336 s on 8 vCPUs (AMD EPYC).", "PBE0-D3(BJ) relaxations and vibrations, in the DFT code (5 atoms): 26 s on 4 vCPUs (AMD EPYC).", "single points in four functionals, with PBE0's charges and bond orders, in the DFT code (5 atoms): 17 s on 4 vCPUs (AMD EPYC).", "PBE0 single points without and with spin–orbit coupling, in the DFT code, 2 runs (21 to 26 atoms): 17 to 186 s each on 8 vCPUs (AMD EPYC).", "CCSD(T) in a triple-zeta basis, and MP2 in a quadruple-zeta one, in the DFT code, 2 runs (21 to 26 atoms): 47 to 63 s each on one H200.", "PBE0 single points without and with spin–orbit coupling, in the DFT code (5 atoms): 7 s on 4 vCPUs (AMD EPYC).", "CCSD(T) in a triple-zeta basis, and MP2 in a quadruple-zeta one, in the DFT code (5 atoms): 16 s on 4 vCPUs (AMD EPYC).", "PBE0-D3(BJ) single points of the two unrelaxed fragments, in the DFT code (21 atoms): 59 s on 8 vCPUs (AMD EPYC)."]}